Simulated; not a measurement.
{"formula": "C15H18N4", "space_group": "P-1", "property": "relaxed structure and formation energy", "method": {"name": "r²SCAN+rVV10", "program": "dft", "known_error": "On molecular and organic crystals with hydrogen in our tests, none with a Hubbard U, it put 14 formation energies 0.1 eV per atom below their measured enthalpies, and made volumes 5% too small, on average. Its competing phases and elements may have used any of our builds. Put on one zero, their energies agreed within 0.13 meV per atom in nine of ten, but about one magnetic run in fifty ended in another state."}, "notes": ["The hull is built from a list of measured and predicted phases of these elements, in the same method. Most of those were relaxed by a learned potential and then loosely by DFT, which in a few left the potential's cell as it was.", "The formation energy leaves out zero-point energy, which matters with so much hydrogen.", "The cohesive energy is relative to free atoms, and not to free molecules.", "An organic compound can lie far above the hull and still keep, since its bonds change only over high barriers.", "The groups are judged by their atoms' distances, and leave out bonds to metals.", "A label such as C1 counts that element's sites, in the structure's order.", "The formation energy is relative to graphite, H₂ molecules and N₂ molecules.", "Our list of phases has no other structure of this formula, so none was compared.", "In a crystal of molecules, the gap in r²SCAN+rVV10 was typically 35 to 45% narrower than by G₀W₀ in our tests."], "values": {"formation_energy_eV_per_atom": -0.037, "energy_above_hull_meV_per_atom": 173, "cohesive_energy_eV_per_atom": 4.82, "band_gap_eV": 3.52, "gap_is_direct": true, "least_direct_gap_eV": 3.52, "density_g_per_cm3": 1.34, "volume_Å3_per_atom": 8.52, "magnetic_order": "none", "covalent_groups_of_non_metals_per_formula_unit": {"C15H18N4": 1}, "dimensions_of_bonding": 0, "is_polar": false, "nearest_neighbours_Å": {"C–H": 1.08, "N–N": 1.3, "C–N": 1.33, "C–C": 1.36}, "neighbours": {"C1, C2, C3, C4 and C5": "2 H at 1.09 to 1.10 Å (105 to 106° apart) and 2 C at 1.49 to 1.52 Å (C–C–C 112 to 114°)", "C6": "3 H at 1.09 Å and 1 C at 1.52 Å", "C7": "2 C at 1.36 and 1.49 Å and 1 N at 1.39 Å", "C8, C11, C13, C14 and C15": "1 H at 1.08 to 1.09 Å and 2 C at 1.36 to 1.43 Å (C–C–C 120 to 123°)", "C9 and C12": "3 C at 1.40 to 1.43 Å", "C10": "2 N at 1.33 and 1.36 Å and 1 C at 1.42 Å", "H1, H2, H3, H4, H5, H6, H7, H8, H9, H10, H11, H12, H13, H14, H15, H16, H17 and H18": "1 C at 1.08 to 1.10 Å", "N1 and N3": "2 N at 1.30 to 1.35 Å (106 to 113° apart)", "N2": "1 N at 1.35 Å and 2 C at 1.36 and 1.39 Å", "N4": "1 C at 1.33 Å and 1 N at 1.34 Å (C–N–N 106°)"}, "lowest_mixture_of_other_formulas": [{"formula": "NH3", "space_group": "P2_13", "share_of_atoms": 0.432, "formation_energy_eV_per_atom": -0.365, "structure_is_from": "the Materials Project"}, {"formula": "C", "share_of_atoms": 0.365}, {"formula": "CH4", "space_group": "I-43m", "share_of_atoms": 0.203, "formation_energy_eV_per_atom": -0.258, "structure_is_from": "the Materials Project"}], "energy_above_that_mixture_meV_per_atom": 173}, "structure": {"cell": {"a": 8.07, "b": 9.413, "c": 9.306, "alpha": 81.61, "beta": 64.45, "gamma": 84.4}, "sites": [["C", "2i", 0.0117, 0.0144, 0.2852], ["C", "2i", 0.0341, 0.0985, 0.7922], ["C", "2i", 0.0936, 0.1469, 0.1686], ["C", "2i", 0.1105, 0.2319, 0.6755], ["C", "2i", 0.1477, 0.3484, 0.754], ["C", "2i", 0.1526, 0.2564, 0.241], ["C", "2i", 0.2285, 0.4783, 0.6412], ["C", "2i", 0.2596, 0.5052, 0.4842], ["C", "2i", 0.3351, 0.6359, 0.387], ["C", "2i", 0.3524, 0.7116, 0.617], ["C", "2i", 0.3657, 0.6616, 0.2249], ["C", "2i", 0.3804, 0.7441, 0.4541], ["C", "2i", 0.4363, 0.7894, 0.135], ["C", "2i", 0.4501, 0.8741, 0.3619], ["C", "2i", 0.4774, 0.8962, 0.2038], ["H", "2i", -0.0053, 0.197, 0.1229], ["H", "2i", 0.0125, 0.2738, 0.6255], ["H", "2i", 0.0205, 0.3816, 0.8531], ["H", "2i", 0.0373, 0.2905, 0.3482], ["H", "2i", 0.0897, 0.871, 0.1042], ["H", "2i", 0.1126, 0.9543, 0.6123], ["H", "2i", 0.1085, 0.9671, 0.3346], ["H", "2i", 0.1338, 0.0523, 0.839], ["H", "2i", 0.2123, 0.1129, 0.0637], ["H", "2i", 0.2049, 0.352, 0.1553], ["H", "2i", 0.2372, 0.2022, 0.5741], ["H", "2i", 0.2252, 0.4248, 0.4303], ["H", "2i", 0.2401, 0.3067, 0.8102], ["H", "2i", 0.261, 0.2108, 0.2769], ["H", "2i", 0.3333, 0.5802, 0.1706], ["H", "2i", 0.4584, 0.8048, 0.0107], ["H", "2i", 0.4827, 0.9572, 0.4134], ["H", "2i", 0.4682, 0.003, 0.8663], ["N", "2i", 0.2685, 0.5795, 0.851], ["N", "2i", 0.2783, 0.5852, 0.7013], ["N", "2i", 0.3354, 0.6984, 0.8536], ["N", "2i", 0.3885, 0.7829, 0.7129]], "relaxed_in": "r²SCAN+rVV10", "before_relaxation": {"source": "a measured one from the Crystallography Open Database", "space_group": "P-1", "cell": {"a": 8.271, "b": 9.451, "c": 9.462, "alpha": 82.68, "beta": 64.19, "gamma": 85.91}, "sites": [["C", "2i", 0.0136, 0.018, 0.2823], ["C", "2i", 0.0345, 0.0968, 0.7912], ["C", "2i", 0.0926, 0.1502, 0.1662], ["C", "2i", 0.1099, 0.229, 0.6755], ["C", "2i", 0.1506, 0.3466, 0.7513], ["C", "2i", 0.1518, 0.2624, 0.235], ["C", "2i", 0.2311, 0.4765, 0.6383], ["C", "2i", 0.2601, 0.5025, 0.4854], ["C", "2i", 0.3354, 0.6341, 0.3885], ["C", "2i", 0.3549, 0.7109, 0.6143], ["C", "2i", 0.363, 0.6595, 0.2295], ["C", "2i", 0.3808, 0.7424, 0.4538], ["C", "2i", 0.4313, 0.787, 0.1412], ["C", "2i", 0.4495, 0.8724, 0.3622], ["C", "2i", 0.4735, 0.8941, 0.2081], ["H", "2i", 0.0017, 0.1935, 0.1313], ["H", "2i", 0.0222, 0.266, 0.6339], ["H", "2i", 0.0379, 0.3751, 0.8393], ["H", "2i", 0.0493, 0.2917, 0.3291], ["H", "2i", 0.0743, 0.8758, 0.1164], ["H", "2i", 0.0957, 0.9535, 0.6264], ["H", "2i", 0.1016, 0.9779, 0.3222], ["H", "2i", 0.1243, 0.0573, 0.8292], ["H", "2i", 0.1973, 0.1206, 0.0719], ["H", "2i", 0.197, 0.3454, 0.1563], ["H", "2i", 0.2216, 0.2023, 0.5854], ["H", "2i", 0.2299, 0.4311, 0.4393], ["H", "2i", 0.2347, 0.3081, 0.7963], ["H", "2i", 0.2472, 0.2223, 0.264], ["H", "2i", 0.3342, 0.5879, 0.1827], ["H", "2i", 0.4498, 0.8022, 0.034], ["H", "2i", 0.4792, 0.9452, 0.407], ["H", "2i", 0.4811, 0.0179, 0.8533], ["N", "2i", 0.272, 0.5804, 0.8462], ["N", "2i", 0.2815, 0.5849, 0.6979], ["N", "2i", 0.3377, 0.7002, 0.8483], ["N", "2i", 0.3909, 0.7842, 0.7076]]}}, "measured": ["Measured at 104 K: a = 8.271 Å, b = 9.451 Å, c = 9.462 Å, α = 82.68°, β = 64.19° and γ = 85.91° (Shi et al., RSC Advances, 2013; COD 7238926). The relaxed volume is 4.5% smaller. In the measured cell, the relaxed fractional coordinates put every atom but H within 0.08 Å of its measured place, and every H within 0.22 Å. A measured place of H is often rough, above all where it was found with X-rays, which hardly see H and put it too near the atom that it is bonded to."], "notes_on_the_results": {"notes": ["DFT reaches this structure both by itself and after a learned potential has taken the relaxation's first steps. No distortion of lower symmetry was looked for, except any that an order of spins or orbitals brings, so the crystal may be unstable against one.", "The strongest bonds, judged by their lengths, form separate C₁₅H₁₈N₄ groups, and the shortest contact between those is H–H at 2.03 Å. Between atoms other than H it is C–N at 3.30 Å.", "No moments survive from a start with parallel spins.", "The band gap is direct, at the zone-boundary point k = (0.5, 0, 0). The conduction bands are as low at a point near k = (−0.33, 0.2, 0.2), to within 0.01 eV. Here k is in the reciprocal axes of the conventional cell."]}, "run_times": {"relaxation_and_ground_state": ["The learned potential PET-MAD, first guess at the structure, which DFT may not use (74 atoms): 66 s on 4 vCPUs (AMD EPYC).", "r²SCAN+rVV10 single point, 2 runs (74 atoms, 18 k-points, spin-polarised): 20 to 33 s each on 16 vCPUs (Intel Xeon).", "r²SCAN+rVV10 relaxation, 5 runs (74 atoms): from 12 s (18 k-points, 2 steps) to 55 s (18 k-points, 14 steps) on 16 vCPUs (Intel Xeon), summing to 2.8 min.", "r²SCAN+rVV10 single point with band energies, 3 runs (74 atoms, 18 k-points): from 21 s (bands at 38 k-points) to 25 s (bands at 30 k-points) on 16 vCPUs, summing to 70 s.", "Together these used 82 vCPU-minutes."]}}